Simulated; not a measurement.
{"formula": "BaGa(BO3)F2", "space_group": "P6_3/m", "property": "point defect", "of": {"defect": "Si on Ga's site"}, "method": {"name": "r²SCAN supercell at one k-point, searched from several starting structures in PBEsol, corrected for its size, and set against HSE06's band edges", "program": "VASP 6.6.1, with our DFT code for the band edges and the permittivity, and pydefect 0.10.1 for the correction", "known_error": "Twenty donors' levels were 0.15 eV from measured ones on average, but the seven deeper than 0.1 eV were 0.4 off and the worst 1.4; formation energies were 0.5 eV off for Schottky and Frenkel pairs, nearly all in halides, and a like calculation of neutral oxygen vacancies was 0.8 eV off."}, "notes": ["Charges from +1 to −1 were calculated, in a supercell of 64 atoms whose images lie 9.6 Å apart. There, at one mean-value k-point, away from Γ, VASP relaxed nine defect structures with PBEsol, and then, with r²SCAN, the best at each charge that the defect held. A relaxation stops, often at its first step in the second functional, once it is predicted to gain under 4 meV more in the first or 8 meV in the second, and that gain is counted. One that runs out of steps may have up to 50 meV left. The size correction (after Kumagai and Oba) uses a static permittivity of 9.4 to 10.1 by axis.", "The remaining notes are on the crystal's structure and ground state.", "The gap in r²SCAN is typically 20 to 30% too narrow, by our tests."], "caution": "Some of these results are doubtful; see the notes after them.", "values": {"host_band_gap_eV": 7.21, "stable_charges": [1, 0, -1], "transition_levels": [{"charges": "+1/0", "above_valence_band_eV": 6.16, "below_conduction_band_eV": 1.05, "kind": "electron localised at the defect"}, {"charges": "0/-1", "above_valence_band_eV": null, "below_conduction_band_eV": null}], "formation_energy_with_fermi_level_at_valence_band_top_eV": {"+1": -3.69, "0": 2.48, "-1": 8.82}, "formation_energy_with_fermi_level_in_mid_gap_eV": -0.08, "growth_for_these_energies": {"favours_the_defect": "most", "chemical_potentials_from_elements_at_0_K_eV": {"Si": -1.92, "Ga": 0.0}, "in_equilibrium_with": ["elemental Ga", "solid BaF₂ from the Materials Project", "solid BaB₂O₃F₂ from our own calculations", "solid SiO₂ from the Materials Project"]}, "unpaired_electrons": {"+1": 0, "0": 1, "-1": 0}, "capture_of_a_carrier": {"charge_before": 0, "captures": "hole", "zero_phonon_line_eV": 6.16, "relaxation_energy_eV": 2.49, "mean_phonon_energy_meV": 56, "huang_rhys_factor": 44.6, "classical_barrier_to_nonradiative_capture_eV": 1.36, "emission_peak_if_radiative_eV": 3.67, "emission_width_at_300_K_eV": 0.98}}, "structure": {"cell": {"a": 4.894, "c": 9.579}, "sites": [["Ba", "2b", 0, 0, 0], ["Ga", "2c", "1/3", "2/3", 0.25], ["B", "2d", "2/3", "1/3", 0.25], ["O", "6h", 0.3753, 0.0652, 0.25], ["F", "4f", "1/3", "2/3", 0.0457]], "relaxed_in": "r²SCAN", "starting_structure": "a measured one from the Crystallography Open Database"}, "ground_state": {"method": "r²SCAN", "program": "our DFT code", "energy_above_hull_meV_per_atom": 0, "magnetic_order": "none"}, "notes_on_the_results": {"notes": ["Aligned by the mean electrostatic potential, HSE06's valence-band top lies 0.86 eV below r²SCAN's, and its conduction-band bottom 0.37 eV above r²SCAN's, whose gap is 5.98 eV with the supercell's settings. Unless it is said below, a deep level stays put while those edges move, so its depth changes by that edge's shift.", "At the level (+1/0) the electron is localised on a single Ga (one with 2 F and 3 O neighbours). Its energy is taken from the orbital that it fills, in the distorted cell with that orbital empty, since r²SCAN would spread it out, and moves with the conduction-band bottom from r²SCAN to HSE06. The level (0/−1) isn't settled, since if the localised electron comes out too deep, it comes out too near the conduction band. The crossing (+1/−1) doesn't depend on that, and lies 6.25 eV above the valence-band top.", "At a charge of +1, it has 3 O at 1.67 Å and 2 F at 1.74 Å, where Ga had 3 O at 1.86 Å and 2 F at 1.96 Å. At a charge of −1, it has 3 O at 1.65 to 1.69 Å and 2 F at 1.75 Å, where Ga had 3 O at 1.86 Å and 2 F at 1.96 Å, and one O atom has moved 0.9 Å off its site. At a charge of 0 the defect has the localised electron. 47% of its orbital is on one Ga, with 32% in all on three O and 6% on one F nearby. The Ga's 3 bonds to O, of 1.86 Å, lengthen by between 0.08 and 0.39 Å, and its 2 bonds to F, of 1.96 Å, lengthen by between 0.18 and 0.22 Å.", "At a charge of 0 the defect can capture a hole from the valence-band top, which frees 6.16 eV. The atoms then move, by 3.6 amu^½ Å in mass-weighted distance, and give 2.49 eV to phonons, so the emission peaks at 3.67 eV. Of that relaxation, 0.48 eV is the correction for the cell's size, mostly for the ions' polarisation beyond it. The motion and its forces are only those within the cell. By the forces that set off that motion, the phonons' mean energy is 56 meV, and so the Huang–Rhys factor is 45. That makes the band 0.88 eV wide at half its height in the cold, and 0.98 eV at 300 K. The two states' parabolas cross 1.4 eV up, which is the classical barrier to capture without light. Any error in HSE06's gap passes into these energies. Stiff modes rule the phonons' mean energy, so the Huang–Rhys factor is a lower bound. The hole is taken from its band's edge, though by this method it first traps itself in this crystal, by 1.03 eV, which would lower the zero-phonon line by as much. In our tests in GaN, this method's emission peaks were 0.15 to 0.9 eV too low.", "By this method an electron also traps itself in the perfect crystal, by 0.61 eV, so no more than the rest of its depth binds it to the defect.", "These numbers aren't settled, and are only for information. Counted from the valence-band top, the runs put the level (0/−1) at 6.35 eV.", "F₂ and O₂ are taken as no richer than at 1000 K and 1 bar, and all else is at 0 K. With the Fermi level less than 3.69 eV above the valence-band top its energy is below zero, so it would form until it had pushed the Fermi level back.", "The charge 0 is stable by only 0.09 eV, which is within this method's error, so it may not be stable at all. Only the nearest neighbours are listed, so longer bonds may be left out. HSE06 often makes so wide a gap too narrow, by a few tenths of an eV or, in the widest, by over 2 eV, so levels may lie further from one edge or both than is given, and one just inside the true gap may be missed. The edges' error also passes into the formation energies of charged states, and of those with a shallow or localised carrier."]}, "run_times": {"this_property": ["Our DFT code, r²SCAN single point (16 atoms, 75 k-points): 12 s on 4 vCPUs (AMD EPYC).", "Our DFT code, HSE06 single point with band energies (16 atoms, 32 k-points, bands at 1 k-point): 29 s on 16 vCPUs (AMD EPYC).", "Our DFT code, r²SCAN single point with band energies (16 atoms, 108 k-points, bands at 4 k-points): 19 s on 4 vCPUs (Intel Xeon).", "Our DFT code, r²SCAN DFPT Γ-point phonons, permittivity and Born charges with their ground state (16 atoms, 75 k-points, further k-points of its own for the field's response): 20 s on 16 vCPUs (AMD EPYC).", "pydefect, finite-size charge corrections, 15 runs: 2 to 3 s each on 4 vCPUs, summing to 33 s.", "Its runs, timed or not, include those on the perfect crystal, and any on an element, but not those behind its hull of competing phases."]}}